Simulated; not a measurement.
{"material": "amorphous Nb₀.₇Si₀.₃O₂.₃₅ on 4H-SiC", "family": "amorphous insulators on GaN and silicon carbide", "design": {"channel": "4H-SiC", "host": "Nb", "guest": "Si", "share": 0.3, "nitrogen": 0}, "what": "one cell of amorphous Nb₀.₇Si₀.₃O₂.₃₅", "formula": "Nb22O73Si9", "method": "Quenched from the melt with the learned potential PET-MAD, which also gave the vibrations, and relaxed with its cell in r²SCAN (our DFT code). The gap with vibrations is from one snapshot, so its difference from the gap at rest is noisy. A gap is at Γ. It passes over one filled level for every 20 anions, and up to as many empty ones that are spread over fewer than ten atoms. The number of empty levels that are passed over is 0 in r²SCAN, 0 in HSE06, and in dielectric-dependent PBE0 0 at rest and 1 in the snapshot. So those four gaps may not all end on the same level. With no empty level passed over in each, and the same filled ones, the gaps would be 3.57, 4.62, 5.65 and 5.30 eV. Our DFT code is version 0.2.0, and VASP is version 6.6.1, in our patched build r10. PET-MAD gives forces in two ways, as the gradient of its energy and by a quicker direct prediction, which needn't agree with it. This cell was quenched with the gradient, and the glasses in the method's own check against measurements with the direct forces. The optical permittivity is from r²SCAN in VASP.", "check_against_measurements": {"summary": "Barriers for holes were compared with 18 photoemission values from three groups, mostly of simple oxides on GaN. A change of insulator within one group's values was 0.63 eV off, against 1.03 eV for predicting no change, but among the metal oxides alone it was hardly better than predicting no change. Barriers for electrons failed the same check (1.6 eV off, no better than no change), and oxynitrides, the interface's own dipole and the other properties are unchecked.", "properties": {"barrier for holes": {"bar": "missed, with an error in a change of 0.63 eV, where 0.5 was allowed and predicting no change gives 1.03", "least_change_taken_as_resolved": "0.65 eV"}}, "failed": {"barrier for electrons": "an error in a change of 1.63 eV, against a bar of 0.50 and 1.60 for predicting no change"}}, "known_limit": "Against 12 measured cases on GaN and SiC, ten of this method's conduction edges were within about 0.8 eV, as often high as low. MgO's was about 3 eV too low, and that of an oxide of Al and Ti 1.5 eV too high. So a change in the barrier for electrons between insulators was no better than predicting none.", "caveats": ["By our own rule, a cell is partly crystallised if its cations' strongest Bragg peak is over half a perfect crystal's. Glassy ones have 0.15 to 0.4 of it, and some lie between.", "The hybrid's gaps of these glasses can miss those of real films by about 2 eV either way. Silica's is 9.9 eV against a measured 8.9 (Afanas'ev and Stesmans, 2000), and MgO's barriers on GaN are 2.3 eV for holes and 0.1 for electrons, against a measured 1.2 and 2.8 (Supardan and colleagues, 2019)."], "quench_ps": 14.1, "partly_crystallised": false, "density_g_cm3": 3.461, "optical_permittivity_zz": 3.592, "gap_ev": {"r2scan": 3.567, "hse06": 4.619, "dielectric_dependent_pbe0": 5.65, "dielectric_dependent_pbe0_with_vibrations": 5.457}, "cations": {"Nb": {"anions_around": 5.364, "median_bond_angstrom": 1.941}, "Si": {"anions_around": 4.0, "median_bond_angstrom": 1.626}}, "largest_force_left_ev_angstrom": 0.064, "structure_from_learned_potential": {"lattice_angstrom": [[11.911, 0.0, 0.0], [0.0, 11.911, 0.0], [0.0, 0.0, 11.911]], "sites_fractional": [["Nb", 0.4822, 0.0254, 0.8612], ["O", 0.7936, 0.3293, 0.2933], ["O", 0.486, 0.7682, 0.2557], ["Nb", 0.1389, 0.3949, 0.68], ["O", 0.8898, 0.8525, 0.3277], ["O", 0.0002, 0.2639, 0.3775], ["O", 0.5932, 0.2845, 0.4041], ["O", 0.6715, 0.116, 0.2981], ["O", 0.174, 0.2821, 0.2651], ["O", 0.0296, 0.1242, 0.5442], ["O", 0.3941, 0.3566, 0.4049], ["O", 0.1367, 0.0748, 0.3572], ["O", 0.4059, 0.0267, 0.4008], ["O", 0.7582, 0.7705, 0.9566], ["Si", 0.1116, 0.0334, 0.4857], ["Nb", 0.6406, 0.0437, 0.1291], ["O", 0.3135, 0.3279, 0.8765], ["O", 0.8763, 0.5078, 0.4936], ["Nb", 0.3919, 0.2521, 0.7534], ["Si", 0.9177, 0.866, 0.4616], ["O", 0.9197, 0.3035, 0.591], ["Nb", 0.8125, 0.4256, 0.6136], ["Nb", 0.3372, 0.3348, 0.255], ["O", 0.2408, 0.467, 0.3045], ["O", 0.8203, 0.1551, 0.4644], ["O", 0.5053, 0.0069, 0.1995], ["O", 0.2999, 0.9643, 0.2095], ["Si", 0.6357, 0.7139, 0.9525], ["O", 0.6576, 0.1951, 0.1082], ["O", 0.0686, 0.5773, 0.4004], ["O", 0.7347, 0.5739, 0.6528], ["O", 0.4946, 0.5814, 0.1564], ["Nb", 0.0642, 0.1526, 0.2389], ["Nb", 0.474, 0.8059, 0.736], ["O", 0.3754, 0.0832, 0.7286], ["O", 0.922, 0.6199, 0.8748], ["O", 0.5441, 0.7653, 0.0417], ["O", 0.1232, 0.4023, 0.5168], ["Si", 0.9398, 0.2126, 0.492], ["Nb", 0.0026, 0.6085, 0.5366], ["O", 0.0431, 0.9163, 0.4806], ["Nb", 0.706, 0.0394, 0.4493], ["Nb", 0.5772, 0.4732, 0.0792], ["Si", 0.458, 0.7132, 0.1342], ["O", 0.2308, 0.029, 0.5491], ["O", 0.3526, 0.0525, 0.981], ["Nb", 0.2127, 0.6905, 0.981], ["O", 0.6706, 0.6432, 0.4145], ["O", 0.1929, 0.8618, 0.9989], ["Si", 0.231, 0.6517, 0.7033], ["Nb", 0.6515, 0.2768, 0.2586], ["Nb", 0.9213, 0.7602, 0.9686], ["Nb", 0.6189, 0.6128, 0.5598], ["O", 0.2305, 0.2737, 0.6846], ["O", 0.9046, 0.4276, 0.0083], ["O", 0.5897, 0.059, 0.5389], ["O", 0.0725, 0.6704, 0.0286], ["O", 0.9201, 0.7412, 0.5177], ["O", 0.6761, 0.3712, 0.5714], ["O", 0.5707, 0.7478, 0.605], ["O", 0.6585, 0.9053, 0.3661], ["O", 0.9597, 0.0322, 0.2299], ["O", 0.9534, 0.2416, 0.1469], ["O", 0.2779, 0.5387, 0.9643], ["O", 0.3933, 0.879, 0.8489], ["O", 0.3697, 0.177, 0.2445], ["O", 0.5694, 0.9486, 0.7612], ["Si", 0.3386, 0.417, 0.9747], ["O", 0.3138, 0.371, 0.1007], ["O", 0.5142, 0.3613, 0.2058], ["O", 0.4779, 0.4242, 0.9702], ["O", 0.3569, 0.7004, 0.6925], ["O", 0.7129, 0.4046, 0.1263], ["O", 0.9907, 0.4554, 0.2383], ["O", 0.5904, 0.0091, 0.984], ["O", 0.4752, 0.3663, 0.6919], ["O", 0.9446, 0.8373, 0.1119], ["O", 0.1872, 0.6964, 0.8249], ["O", 0.1379, 0.6739, 0.607], ["O", 0.5021, 0.1875, 0.8502], ["O", 0.989, 0.5103, 0.6743], ["O", 0.4258, 0.2112, 0.573], ["Nb", 0.1042, 0.4197, 0.3575], ["Nb", 0.5043, 0.3472, 0.523], ["O", 0.9687, 0.8568, 0.8755], ["O", 0.3303, 0.7196, 0.0949], ["O", 0.8178, 0.9388, 0.5162], ["O", 0.4201, 0.902, 0.6066], ["Nb", 0.6377, 0.761, 0.3104], ["O", 0.7695, 0.9576, 0.158], ["Nb", 0.9338, 0.4677, 0.857], ["Nb", 0.3899, 0.0423, 0.5617], ["O", 0.0652, 0.3813, 0.8247], ["Nb", 0.2433, 0.9903, 0.0643], ["O", 0.7226, 0.7255, 0.1985], ["O", 0.1399, 0.1052, 0.1063], ["O", 0.501, 0.511, 0.5323], ["O", 0.2379, 0.5123, 0.7073], ["Nb", 0.8841, 0.3763, 0.1613], ["O", 0.6493, 0.5808, 0.988], ["O", 0.8152, 0.406, 0.7797], ["Si", 0.8918, 0.9155, 0.2064], ["Si", 0.3946, 0.0447, 0.2692], ["O", 0.5745, 0.7211, 0.8312]]}, "structure_after_r2scan": {"lattice_angstrom": [[11.601, -0.156, -0.034], [-0.156, 12.005, -0.167], [-0.034, -0.167, 11.94]], "sites_fractional": [["Nb", 0.4808, 0.0297, 0.8586], ["O", 0.794, 0.3387, 0.2935], ["O", 0.4866, 0.7664, 0.2633], ["Nb", 0.1259, 0.3842, 0.6727], ["O", 0.8828, 0.8431, 0.3226], ["O", 0.9999, 0.2661, 0.3803], ["O", 0.5897, 0.278, 0.4043], ["O", 0.6794, 0.1175, 0.2988], ["O", 0.1727, 0.2838, 0.2631], ["O", 0.0331, 0.1207, 0.5389], ["O", 0.3912, 0.3527, 0.4097], ["O", 0.1457, 0.0812, 0.3528], ["O", 0.404, 0.0237, 0.3977], ["O", 0.7557, 0.7808, 0.9632], ["Si", 0.1176, 0.0341, 0.477], ["Nb", 0.6406, 0.0436, 0.13], ["O", 0.3048, 0.3202, 0.8752], ["O", 0.8816, 0.4987, 0.4869], ["Nb", 0.3883, 0.2496, 0.7517], ["Si", 0.9191, 0.866, 0.4547], ["O", 0.9508, 0.3102, 0.6021], ["Nb", 0.8199, 0.4269, 0.6128], ["Nb", 0.3423, 0.334, 0.2525], ["O", 0.2518, 0.4682, 0.3007], ["O", 0.8177, 0.1705, 0.4823], ["O", 0.504, 0.0043, 0.2002], ["O", 0.292, 0.9652, 0.2036], ["Si", 0.6312, 0.7189, 0.9569], ["O", 0.6578, 0.196, 0.1127], ["O", 0.0743, 0.5811, 0.4034], ["O", 0.7467, 0.5737, 0.6484], ["O", 0.4931, 0.5804, 0.1582], ["Nb", 0.0601, 0.1542, 0.2402], ["Nb", 0.475, 0.8077, 0.7345], ["O", 0.3733, 0.0807, 0.7264], ["O", 0.9093, 0.6236, 0.8781], ["O", 0.5354, 0.7653, 0.0459], ["O", 0.1347, 0.4061, 0.5088], ["Si", 0.9488, 0.2168, 0.4979], ["Nb", 0.0018, 0.6144, 0.5356], ["O", 0.0504, 0.9145, 0.4641], ["Nb", 0.7093, 0.047, 0.4479], ["Nb", 0.5793, 0.4776, 0.077], ["Si", 0.4545, 0.7101, 0.1416], ["O", 0.2355, 0.0268, 0.5463], ["O", 0.3465, 0.0536, 0.9799], ["Nb", 0.2084, 0.6802, 0.987], ["O", 0.6748, 0.6457, 0.4128], ["O", 0.1973, 0.8509, 0.9958], ["Si", 0.2303, 0.6421, 0.7063], ["Nb", 0.6512, 0.2782, 0.2604], ["Nb", 0.9217, 0.7653, 0.9711], ["Nb", 0.6261, 0.6141, 0.5583], ["O", 0.2227, 0.2697, 0.679], ["O", 0.9097, 0.4281, 0.0066], ["O", 0.588, 0.0583, 0.5384], ["O", 0.0633, 0.6653, 0.0337], ["O", 0.9171, 0.7449, 0.5147], ["O", 0.6793, 0.368, 0.5714], ["O", 0.5814, 0.7475, 0.6093], ["O", 0.6622, 0.9112, 0.3637], ["O", 0.9449, 0.0377, 0.2527], ["O", 0.9489, 0.2415, 0.1478], ["O", 0.2711, 0.5288, 0.9698], ["O", 0.3895, 0.8836, 0.8425], ["O", 0.3726, 0.1762, 0.2449], ["O", 0.5735, 0.9535, 0.7617], ["Si", 0.3327, 0.4095, 0.9752], ["O", 0.3102, 0.3603, 0.0986], ["O", 0.5141, 0.3657, 0.2093], ["O", 0.4757, 0.421, 0.9708], ["O", 0.3593, 0.6942, 0.6943], ["O", 0.715, 0.4095, 0.1229], ["O", 0.9956, 0.4578, 0.2366], ["O", 0.5877, 0.0117, 0.9845], ["O", 0.4712, 0.3673, 0.6948], ["O", 0.9558, 0.8533, 0.1116], ["O", 0.1871, 0.6825, 0.83], ["O", 0.1381, 0.6761, 0.6111], ["O", 0.5018, 0.1909, 0.8502], ["O", 0.9818, 0.519, 0.6733], ["O", 0.4267, 0.2076, 0.5759], ["Nb", 0.1102, 0.4232, 0.3556], ["Nb", 0.5026, 0.345, 0.5256], ["O", 0.9743, 0.8536, 0.8749], ["O", 0.3217, 0.7113, 0.107], ["O", 0.8267, 0.9496, 0.5084], ["O", 0.4227, 0.8966, 0.6032], ["Nb", 0.6442, 0.7633, 0.3117], ["O", 0.765, 0.951, 0.1555], ["Nb", 0.9306, 0.4736, 0.8572], ["Nb", 0.399, 0.0371, 0.5593], ["O", 0.0615, 0.3876, 0.8212], ["Nb", 0.2347, 0.9864, 0.0588], ["O", 0.7191, 0.7231, 0.1937], ["O", 0.1235, 0.094, 0.1074], ["O", 0.5058, 0.5091, 0.5362], ["O", 0.2304, 0.5054, 0.7009], ["Nb", 0.8861, 0.3786, 0.1562], ["O", 0.6465, 0.5866, 0.9868], ["O", 0.8119, 0.4046, 0.7784], ["Si", 0.8893, 0.9173, 0.2094], ["Si", 0.3903, 0.0446, 0.2678], ["O", 0.5712, 0.7265, 0.8347]]}, "run_times": ["r²SCAN and HSE06 on the channel's crystal in our DFT code (8 atoms): 8 s on 16 vCPUs (Intel Xeon).", "melt and quench of the insulator on the channel with PET-MAD, 10 runs (277 atoms): 745 to 1,932 s each on 16 vCPUs (AMD EPYC, Intel Xeon).", "r²SCAN relaxation of the stack in our DFT code, 10 runs (373 atoms): 228 to 494 s each on 16 vCPUs (AMD EPYC, Intel Xeon).", "melt, quench and vibrations of the glass with PET-MAD, on its energy's gradient, 6 runs (104 atoms): 2,928 to 3,468 s each on 4 vCPUs (AMD EPYC, Intel Xeon).", "r²SCAN relaxation of the glass in our DFT code, 6 runs (104 atoms): 152 to 930 s each on 16 vCPUs (AMD EPYC, Intel Xeon).", "levels of the glass in our DFT code, once with HSE06 and twice with dielectric-dependent PBE0, 6 runs (104 atoms): 268 to 694 s each on 16 vCPUs (AMD EPYC, Intel Xeon)."]}